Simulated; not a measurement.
{"film": "amorphous InGaZnO₄ (cooled at 270 K/ps)", "defect": "one added H", "method": "Plane-wave PAW DFT in VASP 6.6.1, with the potentials In_d, Ga_d_GW, Zn, O and H, at 450 eV, in a periodic amorphous cell of about 72 metal atoms, made self-consistent at the one k-point (¼, ¼, ¼). Each run begins with a rough one in PBEsol, which in a charged cell gives a BRMIX warning, as it starts from neutral atoms. Every run is a single point at a structure that r²SCAN relaxed in our DFT code, in a cell that a learned potential had quenched. A defect's structure is a minimum from a search about one site. It needn't be the lowest there, nor its charge the stable one. The cell has one defect for about 100 O, and a uniform background cancels any charge. Its O are matched to the perfect film's by the least movement, which also names any vacant site, and a distance from the defect is from the nearest of that site and its H. The O K edge is the absorption of X-rays by one O's 1s electron, in the dipole approximation, as the mean of three polarisations. The cell is made self-consistent, without spin, with a whole 1s electron or half of one taken from that O and from the cell, in the meta-GGA r²SCAN or LAK. With that density held, the empty levels are found at four special k-points. A line's energy is its level, plus the cost in total energy of the whole hole in the same functional, plus one constant for each method, which puts crystalline ZnO's highest peak at 537.6 eV, the median of seven published spectra, which span 1.1 eV. Lines are Gaussians, 1 eV wide at half height, and there are no vibrations or excitations of a second electron. Everything is for 528 to 548 eV. The edge is where the cross-section first reaches 0.25 Mb, the mean energy is weighted by it, and a peak is a maximum that stands out by 3% of the highest. An initial-state shift is the depth of r²SCAN's 1s level with no hole, less the mean in the perfect cell. For that, the levels of the half of the atoms that lie furthest from the defect are aligned with the perfect cell's. The O is the hydroxyl's, or at a vacancy the one within 4 Å whose level the vacancy changes most, up or down. It's compared with the O at the same site of the perfect film. A film's spectrum would be the mean over all its O. The initial-state shifts aren't corrected for the charged defect's periodic images or background. In, Ga and Zn count as bonded to O within 2.65, 2.35 and 2.5 Å, and to H within 2.45, 2.2 and 2.25, and H to O within 1.3.", "film's_making": "The film is modelled by 8 cubic, periodic and stoichiometric cells of 168 atoms, with no surface and no hydrogen of their own. A learned potential cooled each from a melt, at 270 K/ps from 1,900 to 700 K, at no pressure. r²SCAN relaxed the cells to zero pressure, though a cube keeps a shear stress of about 1 GPa, and aged them: it put a vacancy (neutral, and +2) or a proton at each O, or a hydride beside each metal atom, relaxed, undid that and relaxed again, and kept any form that was over 0.04 eV lower with no O–O or metal–metal bond. A wider search can still find lower ones. A sputtered or ALD film isn't made so, and its structure may differ.", "known_errors": "At three sites in r²SCAN with a whole hole, a 3×3×3 mesh in place of the four k-points changed the cross-section by 1% on average, and moved the edge and peaks by at most 0.1 eV, though a faint peak can come or go. No larger cell was tried, and no second code has repeated a spectrum.", "lab_check": "Six measured peaks of crystalline β-Ga₂O₃, In₂O₃ and Mg(OH)₂ were compared with our nearest ones. On the scale that we had fixed beforehand, from the highest peaks of ZnO and MgO, r²SCAN's with a whole hole were 1.0 eV off on average, or 30% of the peaks' spacing, which misses our bar of 15%. That matched different peaks of MgO, so after seeing the spectra we set the scale here on ZnO alone. On it the miss is 0.5 eV (15%) with a whole hole in either functional, which is no fresh test. Half a hole does as well on the oxides, but gives no separate first peak in the hydroxide. The heights weren't checked, and we found no measured spectrum of a film like these or of a defect.", "series": "O K edges: added H atoms in amorphous InGaZnO₄ (cooled at 270 K/ps)", "cell": {"name": "cell 1, site 118", "atoms_with_no_defect": "In24 Ga24 Zn24 O96", "side_Å": 13.06, "film's_density_g/cm³": 5.75}, "charge": "+1", "hydrogen_is": "a hydroxyl", "atoms_within_4_Å_of_the_defect_or_described_below,_by_their_numbers_in_this_cell,_xyz_in_Å": "H 168: 0.00 0.00 0.00; O 132: 0.43 0.73 -0.49; O 163: -1.60 -0.47 1.14; Zn 60: -1.13 -2.23 0.53; O 126: 0.86 -2.49 -0.09; Ga 39: 2.31 0.59 -1.22; In 13: -0.09 2.66 0.48; Zn 49: -0.36 1.50 -2.23; Zn 57: -2.81 0.02 -0.42; O 118: 2.97 0.14 0.41; O 130: 1.58 -0.90 2.40; O 133: -0.42 1.82 2.37; O 144: -2.19 0.82 -1.99; Ga 28: -1.59 0.46 2.72; O 85: 1.97 -0.71 -2.51; In 17: 2.24 1.15 2.13; In 9: 2.72 -1.98 0.89; O 142: -0.88 3.17 -1.29; O 122: 1.99 2.86 0.78; O 98: -2.90 -1.99 -0.63; O 160: 1.89 1.95 -2.39; In 21: 1.52 -2.82 -2.14", "O": "atom 132", "is": "a hydroxyl's O", "neighbours_(and_how_many_O_each_metal_has)": "Ga at 2.02 Å (5 O), Zn at 2.07 Å (5 O), In at 2.23 Å (5 O); H at 0.974 Å", "from_the_defect_Å": 0.97, "in_the_perfect_film": "Ga at 1.83 Å (4 O), Zn at 1.93 Å (4 O), In at 2.10 Å (5 O)", "moved_from_there_Å": 0.2, "initial-state_shift_in_r²SCAN_eV": 0.94, "of_which_the_change_from_the_perfect_film_eV": 1.21, "absorption_in_the_perfect_film": {"cross-section_in_Mb_at_every_0.5_eV_from_528_eV": {"r²SCAN, whole hole": "0.00 0.00 0.00 0.00 0.01 0.03 0.09 0.16 0.26 0.42 0.62 0.76 0.78 0.89 0.93 0.80 0.70 0.72 0.81 0.90 1.02 1.06 0.91 0.72 0.56 0.44 0.41 0.39 0.38 0.35 0.31 0.30 0.30 0.31 0.31 0.30 0.28 0.28 0.31 0.33 0.33", "r²SCAN, half a hole": "0.00 0.00 0.00 0.00 0.02 0.06 0.12 0.19 0.29 0.42 0.53 0.60 0.70 0.87 0.94 0.84 0.77 0.78 0.83 0.94 1.16 1.32 1.27 1.08 0.83 0.69 0.60 0.53 0.49 0.43 0.39 0.38 0.39 0.39 0.37 0.34 0.33 0.34 0.36 0.37 0.34", "LAK, whole hole": "0.00 0.00 0.00 0.00 0.01 0.04 0.09 0.16 0.27 0.42 0.62 0.73 0.75 0.86 0.90 0.77 0.68 0.71 0.80 0.85 0.95 1.01 0.89 0.71 0.54 0.43 0.40 0.39 0.39 0.35 0.31 0.30 0.30 0.30 0.30 0.29 0.28 0.28 0.31 0.32 0.31"}, "peaks_in_eV_(and_Mb)": {"r²SCAN, whole hole": "534.8 (0.94), 538.3 (1.07)", "r²SCAN, half a hole": "534.9 (0.94), 538.6 (1.32)", "LAK, whole hole": "534.8 (0.91), 538.4 (1.02)"}, "edge_eV": {"r²SCAN, whole hole": 531.95, "r²SCAN, half a hole": 531.8, "LAK, whole hole": 531.92}, "mean_energy_eV": {"r²SCAN, whole hole": 538.39, "r²SCAN, half a hole": 538.75, "LAK, whole hole": 538.38}}, "absorption_with_the_defect": {"cross-section_in_Mb_at_every_0.5_eV_from_528_eV": {"r²SCAN, whole hole": "0.00 0.00 0.00 0.00 0.00 0.00 0.00 0.00 0.00 0.02 0.07 0.16 0.29 0.47 0.66 0.77 0.88 1.05 1.12 1.20 1.17 1.09 1.11 1.14 1.15 1.03 0.80 0.60 0.53 0.53 0.51 0.44 0.36 0.32 0.31 0.30 0.31 0.38 0.42 0.37 0.32", "r²SCAN, half a hole": "0.00 0.00 0.00 0.00 0.00 0.00 0.00 0.00 0.01 0.04 0.09 0.17 0.27 0.35 0.42 0.47 0.61 0.76 0.79 0.80 0.91 1.11 1.25 1.39 1.51 1.47 1.22 0.97 0.85 0.83 0.76 0.62 0.50 0.45 0.42 0.39 0.44 0.50 0.47 0.41 0.39", "LAK, whole hole": "0.00 0.00 0.00 0.00 0.00 0.00 0.00 0.00 0.00 0.02 0.07 0.16 0.29 0.47 0.67 0.76 0.88 1.06 1.13 1.19 1.14 1.02 1.03 1.06 1.05 0.99 0.84 0.64 0.54 0.52 0.50 0.44 0.38 0.32 0.30 0.30 0.30 0.35 0.40 0.37 0.32"}, "peaks_in_eV_(and_Mb)": {"r²SCAN, whole hole": "537.6 (1.21), 539.8 (1.15), 546.9 (0.42)", "r²SCAN, half a hole": "540.2 (1.52), 546.6 (0.50)", "LAK, whole hole": "537.6 (1.19), 539.5 (1.06), 547.1 (0.40)"}, "edge_eV": {"r²SCAN, whole hole": 533.86, "r²SCAN, half a hole": 533.91, "LAK, whole hole": 533.86}, "mean_energy_eV": {"r²SCAN, whole hole": 539.65, "r²SCAN, half a hole": 540.41, "LAK, whole hole": 539.64}}, "change_from_the_perfect_film_eV": {"edge": {"r²SCAN, whole hole": 1.91, "r²SCAN, half a hole": 2.11, "LAK, whole hole": 1.94}, "mean energy": {"r²SCAN, whole hole": 1.26, "r²SCAN, half a hole": 1.67, "LAK, whole hole": 1.26}}, "run_times": ["r²SCAN ground state, with core levels and field gradients, in VASP, 2 runs (168 to 169 atoms): 686 to 793 s each on 16 vCPUs (AMD EPYC, Intel Xeon).", "r²SCAN single point with a core hole, and its absorption at that density, in VASP, 2 runs (168 to 169 atoms): 1,811 to 1,992 s each on 16 vCPUs (AMD EPYC, Intel Xeon).", "r²SCAN single point with half a core hole, and its absorption at that density, in VASP, 2 runs (168 to 169 atoms): 2,372 to 2,611 s each on 16 vCPUs (AMD EPYC, Intel Xeon).", "LAK single point with a core hole, and its absorption at that density, in VASP, 2 runs (168 to 169 atoms): 2,574 to 3,379 s each on 16 vCPUs (AMD EPYC, Intel Xeon).", "LAK ground state, with core levels and field gradients, in VASP, 2 runs (168 to 169 atoms): 1,034 to 1,327 s each on 16 vCPUs (AMD EPYC, Intel Xeon)."]}